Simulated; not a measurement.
{"formula": "CaBr2", "space_group": "Pnnm", "property": "Bader charges", "method": {"name": "r²SCAN+rVV10, with Bader's analysis of the density", "program": "our DFT code", "known_error": "In our tests on over 100 crystals, our DFT code's and VASP's mean charges of an element differed by 0.01 e in the median, and by about 0.3 e at most, in perchlorates, where our DFT code's match a calculation with all the electrons."}, "notes": ["A Bader charge is not an oxidation state: in a salt it's usually smaller, and in an alloy it also counts how the atoms share the space.", "Our own script averages the atoms' charges, and gives any maximum of the density on a bond between two like atoms of a non-metal or metalloid to those atoms.", "The remaining notes are on the crystal's structure and ground state.", "A real form can lie above another if it is made at high pressure or temperature. DFT can also misrank two forms, as r²SCAN puts rutile above anatase, and hcp Co above bcc.", "The gap of a halide in r²SCAN+rVV10 is typically 25 to 35% too narrow, by our tests."], "structure": {"cell": {"a": 6.497, "b": 6.896, "c": 4.299}, "sites": [["Ca", "2a", 0, 0, 0], ["Br", "4g", 0.2562, 0.3432, 0]], "relaxed_in": "r²SCAN+rVV10", "starting_structure": "a measured one from the Crystallography Open Database"}, "values": {"mean_charges_e": {"Ca": 1.58, "Br": -0.79}, "mean_basin_volumes_Å3": {"Ca": 13.8, "Br": 41.0}}, "ground_state": {"method": "r²SCAN+rVV10", "program": "our DFT code", "energy_above_hull_meV_per_atom": 6, "magnetic_order": "none"}, "notes_on_the_results": {"notes": ["The remaining notes are on the crystal's structure and ground state.", "The crystal lies 6 meV per atom above another structure of this formula, one from Alexandria in space group R-3m."]}, "run_times": {"this_property": ["Our DFT code, r²SCAN+rVV10 single point with Bader charges (6 atoms, 192 k-points): 12 s on 4 vCPUs (AMD EPYC)."]}}